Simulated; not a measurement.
{"formula": "GdVO3", "space_group": "Pnma", "property": "band gap", "method": {"name": "HSE06, without phonons or spin–orbit coupling", "program": "dft", "known_error": "In our tests on 44 magnetic insulators of 3d metals, HSE06 missed the measured gap, mostly an edge of absorption, by 0.7 eV on average, and was usually too wide."}, "notes": ["The least direct gap is taken within one spin.", "HSE06's band edges were sought on its k-mesh, at points where the ground state's bands lie at or near their edges, and where its own levels pointed to a narrower gap. So a place that symmetry doesn't fix is usually taken from those bands, and is only rough.", "HSE06 can hold up moments and open a false gap in a compound that is really a metal, as many with one d electron or a mixed valence are.", "HSE06 with spin–orbit coupling isn't set up here for magnets.", "Coordinates of k are in the reciprocal axes of the conventional cell.", "The remaining notes are on the crystal's structure and ground state.", "r²SCAN+U can choose the wrong magnetic order, or give one to a crystal that really has none."], "values": {"band_gap_eV": 2.33, "gap_type": "indirect, but nearly direct", "valence_top_at": "Γ", "conduction_bottom_at": "near k = (0.33, 0, 0)", "least_direct_gap_eV": 2.35, "least_direct_gap_at": "Γ", "band_gap_with_spin_orbit_eV": null, "sizes_of_the_largest_moments_within_atomic_spheres_μB": {"Gd": 6.86, "V": 1.52}}, "structure": {"cell": {"a": 5.702, "b": 7.59, "c": 5.33}, "sites": [["Gd", "4c", 0.0676, 0.25, 0.4821], ["V", "4a", 0, 0, 0], ["O", "4c", 0.4625, 0.25, 0.6054], ["O", "8d", 0.1918, 0.5531, 0.6988]], "relaxed_in": "r²SCAN+U (U = 1 eV on V)", "starting_structure": "a calculated one from the Materials Project"}, "ground_state": {"method": "r²SCAN+U", "program": "dft", "energy_above_hull_meV_per_atom": 0, "band_gap_eV": 0.88, "magnetic_order": "ferrimagnetic"}, "notes_on_the_results": {"notes": ["Both edges belong to the minority spin."]}, "run_times": {"this_property": ["HSE06 single point with band energies (20 atoms, 36 k-points, bands at 5 k-points, spin-polarised): 11 min on 16 vCPUs (Intel Xeon)."]}}